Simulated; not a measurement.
{"formula": "BaAs2O6", "space_group": "P-31m", "property": "effective masses", "method": {"name": "r²SCAN without spin–orbit coupling or phonons, as the bare bands' conductivity masses, averaged over each edge's carriers at 300 K", "program": "The DFT code and BoltzTraP2 26.3.1", "known_error": "We have no test on bands as narrow as its holes', whose masses depend strongly on the functional, and whose real carriers often hop as small polarons, while in our tests the electrons' masses of 12 semiconductors were 8% off HSE06's."}, "notes": ["A carrier's mass is the harmonic mean over directions.", "The distance to the next band is the least at one k-point, among the states within 0.1 eV of the edge.", "Coordinates of k are in the reciprocal axes of the conventional cell.", "The remaining notes are on the crystal's structure and ground state.", "The gap in r²SCAN is typically 20 to 30% too narrow, by our tests."], "values": {"electron_mass_mₑ": 0.49, "electron_masses_by_direction_mₑ": {"in the ab plane": 0.45, "along c": 0.63}, "electron_density_of_states_mass_mₑ": 0.49, "effective_density_of_conduction_states_at_300_K_per_cm3": 8.5e+18, "conduction_bottom_at": "Γ", "distance_to_the_next_conduction_band_eV": 1.58, "hole_mass_mₑ": 4.4, "hole_masses_by_direction_mₑ": {"in the ab plane": 4.4, "along c": 4.4}, "hole_density_of_states_mass_mₑ": 13, "effective_density_of_valence_states_at_300_K_per_cm3": 1.2e+21, "valence_top_at": "near k = (0.33, −0.15, 0.03)", "distance_to_the_next_valence_band_eV": 0.07}, "structure": {"cell": {"a": 4.898, "c": 5.867}, "sites": [["Ba", "1a", 0, 0, 0], ["As", "2d", "1/3", "2/3", 0.5], ["O", "6k", 0.3873, 0, 0.3221]], "relaxed_in": "r²SCAN", "starting_structure": "a calculated one from the Open Quantum Materials Database"}, "ground_state": {"method": "r²SCAN", "program": "dft", "energy_above_hull_meV_per_atom": 0, "magnetic_order": "none"}, "run_times": {"this_property": ["r²SCAN single point with band energies, 3 runs (9 atoms, 81 k-points): from 7 s (bands at 1 k-point) to 13 s (bands at 114 k-points) on 4 vCPUs (AMD EPYC), summing to 30 s.", "r²SCAN single point with band energies, 3 runs (9 atoms, 81 k-points): from 6 s to 9 s (both of those: bands at 320 k-points) on 16 vCPUs (AMD EPYC), summing to 24 s.", "BoltzTraP2, band interpolation and Boltzmann transport (9 atoms, 5 bands, 423 irreducible k-points): 10 s on 4 vCPUs (AMD EPYC).", "Together these used 9.1 vCPU-minutes."]}}